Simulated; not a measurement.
{"formula": "AgInSe2", "space_group": "I-42d", "property": "band gap under pressure", "method": {"name": "r²SCAN+rVV10, from cells of slightly less and more volume with the shape and atoms relaxed, at 0 K", "program": "dft", "known_error": "In our tests of r²SCAN on nine mostly stiff crystals without moments, the gap's dE/d ln V was on average 1.0 eV from the measured one and its dE/dP 7 meV per GPa, though a soft crystal's error per GPa can be many times that."}, "notes": ["The remaining notes are on the crystal's structure and ground state.", "r²SCAN+rVV10 puts Cu's and Ag's filled d levels too high, so such a compound's gap is typically 0.6 to 1.1 eV too narrow, and can close."], "structure": {"cell": {"a": 6.124, "c": 11.774}, "sites": [["Ag", "4a", 0, 0, 0], ["In", "4b", 0, 0, 0.5], ["Se", "8d", 0.2556, 0.25, 0.125]], "relaxed_in": "r²SCAN+rVV10", "starting_structure": "a measured one from the Crystallography Open Database"}, "values": {"gap_slope_with_pressure_meV_per_GPa": 19.8, "gap_slope_with_log_volume_eV": -1.07, "least_direct_gap_slope_with_log_volume_eV": -1.07, "hydrostatic_bulk_modulus_GPa": 54.2}, "measured": ["Measured: bulk modulus 42 GPa (chalcopyrite).", "Measured: pressure slope of the gap 27 meV/GPa (300 K, absorption)."], "ground_state": {"method": "r²SCAN+rVV10", "program": "dft", "energy_above_hull_meV_per_atom": 0, "band_gap_eV": 0.36, "magnetic_order": "none"}, "notes_on_the_results": {"notes": ["With 1% less and more volume (steps of 0.01 in ln V), and the shape and atoms relaxed, the pressure changes by +0.56 and −0.53 GPa, which is a bulk modulus of 54.2 GPa. Each 1% of volume changes a by 0.31% and c by 0.39%.", "The r²SCAN+rVV10 gap changes by +12 meV when squeezed and by −10 meV when stretched, so dE/d ln V is −1.07 eV and dE/dP is 19.8 meV per GPa.", "The gap stays direct, so the least direct gap has nearly the same slope."]}, "run_times": {"this_property": ["r²SCAN+rVV10 relaxation in a fixed cell, 7 runs (8 atoms, 200 k-points): from 14 s (2 steps) to 32 s (3 steps) on 16 vCPUs (AMD EPYC), summing to 2.5 min.", "r²SCAN+rVV10 single point with band energies, 3 runs (8 atoms, 5×5×5 k-mesh): from 17 s (bands at 37 k-points) to 18 s (bands at 31 k-points) on 4 vCPUs (AMD EPYC), summing to 52 s.", "Together these used 44 vCPU-minutes."]}}